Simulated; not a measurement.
{"formula": "Hf2MoO6", "space_group": "P-1", "property": "magnetic ground state among collinear orders", "method": {"name": "r²SCAN+U (U = 2.7 eV on Mo)", "program": "dft", "known_error": "On oxides and halides with a U in our tests, it told rightly whether a magnet has a net moment or is an antiferromagnet in 158 of 184, missed measured ordered moments by 0.3 μB on average, and gave an order to 10 of 11 that really have none. Its competing phases and elements may have used one too. Put on one zero, their energies agreed within 0.13 meV per atom in nine of ten, but about one magnetic run in fifty ended in another state."}, "notes": ["The moments are spins alone, and a site's is that within a sphere whose radius is about 0.4 of its atom's shortest bond. That holds only a third to three quarters of a 4d or 5d ion's spin.", "The values with spin–orbit coupling rest on a further run, with no atom moved and the spins started along c. All the others leave it out.", "The gap in r²SCAN+U may be too narrow, but a U on Mo or W can also open a gap in a crystal that is really a metal."], "caution": "Some of these results are doubtful; see the notes after them.", "structure": {"cell": {"a": 3.314, "b": 4.043, "c": 7.915, "alpha": 75.58, "beta": 78.78, "gamma": 89.8}, "sites": [["Hf", "2i", 0.3222, 0.328, 0.3442], ["Mo", "1a", 0, 0, 0], ["O", "2i", 0.1175, 0.7941, 0.7888], ["O", "2i", 0.266, 0.7556, 0.4641], ["O", "2i", 0.4236, 0.7302, 0.1182]], "relaxed_in": "r²SCAN+U (U = 2.7 eV on Mo)", "starting_structure": "a calculated one from the Alexandria database"}, "values": {"magnetic_order": "ferromagnetic", "kind_of_order_is_decided_in_this_method": false, "net_moment_μB_per_formula_unit": 2.0, "magnetisation_T": 0.23, "site_moments_μB": {"Mo": 1.15}, "with_spin_orbit": {"sizes_of_spin_moments_μB": {"Mo": 1.15}, "net_spin_moment_μB_per_formula_unit": 2.0}, "without_it_on_the_same_k_points": {"sizes_of_spin_moments_μB": {"Mo": 1.16}, "net_spin_moment_μB_per_formula_unit": 2.0}, "list_of_orders": [{"order": "spins opposed in none of the Mo–Mo pairs at 3.31 Å, none at 4.04 Å and all at 7.92 Å", "energy_meV_per_magnetic_atom": 0.0}, {"order": "parallel spins", "energy_meV_per_magnetic_atom": 0}, {"order": "spins opposed in none of the Mo–Mo pairs at 3.31 Å, none at 4.04 Å and half at 7.92 Å", "energy_meV_per_magnetic_atom": 0.0}, {"order": "spins opposed in none of the Mo–Mo pairs at 3.31 Å, half at 4.04 Å and none at 7.92 Å", "energy_meV_per_magnetic_atom": 0.6}, {"order": "spins opposed in all of the Mo–Mo pairs at 3.31 Å, none at 4.04 Å and all at 7.92 Å", "energy_meV_per_magnetic_atom": 50}]}, "ground_state": {"method": "r²SCAN+U", "program": "dft", "energy_above_hull_meV_per_atom": 76}, "notes_on_the_results": {"notes": ["By their coarse meshes of k-points, the list's energies can be several meV off.", "The magnetic order is undecided, since the lowest states are too close to rank with confidence. One of them has opposed spins and no net moment, and the values are for another.", "This is the lowest state found from 15 collinear starts. The list's distances and energies, per Mo, are from rougher runs with fewer k-points, on the structure relaxed from parallel spins. With the full k-points, and relaxed only where that promised a gain, the best other state lies within 0.1 meV per Mo of it. The gap depends on the order: in r²SCAN+U and on the same k-points, another state, with opposed spins and no net moment, has a gap that is 0.16 eV wider. The list leaves out further states, from +0.6 up.", "The electrons with a U may settle in several states, and this is the lowest that a search found in this cell.", "A U works against bonds between atoms of Mo or W, and favours moments in their place: in our tests with r²SCAN, it removed the pairs of MoO₂'s measured structure, and took the real La₂Mo₂O₇ from 9 to 67 meV per atom above the hull. Here such atoms have moments and lie near enough to bond, so those moments, the structure and any gap may be false, and the crystal may seem more stable than it is."]}}